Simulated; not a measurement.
{"series": "Permittivity and gap: a (hkl) superlattice of rutile TiO₂ and SnO₂, with 2 and 2 planes of cations in turn, stress-free", "what_changes": "the layers' plane", "about": "These values are gathered from the members' own records, and the series may have further members that aren't given here. A pair of members is compared in the methods that have both. The methods disagree on it if two put it in opposite orders, each by more than any stated margin, and it's otherwise too close to tell if one is within that margin. Signs are counted likewise. A percentage is null where the mean size is within the margin. Agreement between methods doesn't show that they're right.", "quantities": [{"quantity": "1000 over the static permittivity normal to the layers", "methods_and_checks": ["DFT in VASP at 0 K, in small ordered cells, from structures that the learned potential PET-MAD proposed. Each functional has its own relaxations. A ferroelectric cell's permittivity is that of one frozen domain. So a dopant or strain that makes it more polar can lower it here, and yet raise it at room temperature, by bringing the Curie point nearer. No such permittivity has a check against measurements. Of the checks against measurements that bear on such cells, r²SCAN+rVV10 passed 1 and missed 2, as the members' records say. None was of a superlattice. Undoped rutile TiO₂ is much too soft here. Its permittivity in r²SCAN+rVV10 is about 270 along a and 440 along c, against a measured 90 and 167 at room temperature, and 115 and 251 at 4 K (Samara and Peercy). So it probably turns polar too readily with strain or dopants. In PBEsol even the stress-free crystal distorts, by its vibration at (½, ½, ¼), which the real one doesn't."], "members": [{"member": "(001)", "r²SCAN+rVV10": 39.9, "PBEsol": 37.9, "LDA": 40.3}, {"member": "(100)", "note": "By formal charges, its ions' shifts give a polarisation in µC/cm² of 13.6 in r²SCAN+rVV10, 16.6 in PBEsol and 12.8 in the LDA. Its own record lists a doubt.", "r²SCAN+rVV10": 48.1, "PBEsol": 45.9, "LDA": 47.1}, {"member": "(101)", "r²SCAN+rVV10": 48.8, "PBEsol": 47.0, "LDA": 48.0}, {"member": "(110)", "r²SCAN+rVV10": 44.3, "PBEsol": 40.6, "LDA": 42.5}], "agreement": {"margin": 0.5, "all methods": {"on_each_member's_sign": {"agree": 4, "disagree": 0}, "on_each_pair's_order": {"agree": 6, "disagree": 0}}, "PBEsol against r²SCAN+rVV10": {"on_each_member's_sign": {"agree": 4, "disagree": 0}, "on_each_pair's_order": {"agree": 6, "disagree": 0}, "mean_difference": -2.42, "mean_absolute_difference_as_percent_of_the_mean_size": 5.4, "mean_absolute_difference_in_changes_between_members_as_percent_of_their_mean_size": 19.3}, "LDA against r²SCAN+rVV10": {"on_each_member's_sign": {"agree": 4, "disagree": 0}, "on_each_pair's_order": {"agree": 6, "disagree": 0}, "mean_difference": -0.8, "mean_absolute_difference_as_percent_of_the_mean_size": 2.2, "mean_absolute_difference_in_changes_between_members_as_percent_of_their_mean_size": 22.3}}}, {"quantity": "1000 over the mean static permittivity", "methods_and_checks": ["DFT in VASP at 0 K, in small ordered cells, from structures that the learned potential PET-MAD proposed. Each functional has its own relaxations. A ferroelectric cell's permittivity is that of one frozen domain. So a dopant or strain that makes it more polar can lower it here, and yet raise it at room temperature, by bringing the Curie point nearer. No such permittivity has a check against measurements. Of the checks against measurements that bear on such cells, r²SCAN+rVV10 passed 1 and missed 2, as the members' records say. None was of a superlattice. Undoped rutile TiO₂ is much too soft here. Its permittivity in r²SCAN+rVV10 is about 270 along a and 440 along c, against a measured 90 and 167 at room temperature, and 115 and 251 at 4 K (Samara and Peercy). So it probably turns polar too readily with strain or dopants. In PBEsol even the stress-free crystal distorts, by its vibration at (½, ½, ¼), which the real one doesn't."], "members": [{"member": "(001)", "r²SCAN+rVV10": 15.0, "PBEsol": 12.3, "LDA": 18.0}, {"member": "(100)", "note": "By formal charges, its ions' shifts give a polarisation in µC/cm² of 13.6 in r²SCAN+rVV10, 16.6 in PBEsol and 12.8 in the LDA. Its own record lists a doubt.", "r²SCAN+rVV10": 28.8, "PBEsol": 33.3, "LDA": 26.7}, {"member": "(101)", "r²SCAN+rVV10": 37.2, "PBEsol": 40.2, "LDA": 34.1}, {"member": "(110)", "r²SCAN+rVV10": 20.2, "PBEsol": 22.7, "LDA": 19.2}], "agreement": {"margin": 0.5, "all methods": {"on_each_member's_sign": {"agree": 4, "disagree": 0}, "on_each_pair's_order": {"agree": 6, "disagree": 0}}, "PBEsol against r²SCAN+rVV10": {"on_each_member's_sign": {"agree": 4, "disagree": 0}, "on_each_pair's_order": {"agree": 6, "disagree": 0}, "mean_difference": 1.82, "mean_absolute_difference_as_percent_of_the_mean_size": 12.5, "mean_absolute_difference_in_changes_between_members_as_percent_of_their_mean_size": 29.4}, "LDA against r²SCAN+rVV10": {"on_each_member's_sign": {"agree": 4, "disagree": 0}, "on_each_pair's_order": {"agree": 6, "disagree": 0}, "mean_difference": -0.8, "mean_absolute_difference_as_percent_of_the_mean_size": 9.1, "mean_absolute_difference_in_changes_between_members_as_percent_of_their_mean_size": 25.8}}}, {"quantity": "the permittivity between fields of ±1 MV/cm normal to the layers", "methods_and_checks": ["DFT in VASP at 0 K, in small ordered cells, from structures that the learned potential PET-MAD proposed. Each functional has its own relaxations. Of the checks against measurements that bear on such cells, r²SCAN+rVV10 passed none and missed 1, as the members' records say. None was of a superlattice."], "members": [{"member": "(001)", "r²SCAN+rVV10": 25.0, "PBEsol": 26.3, "LDA": 24.8}, {"member": "(100)", "note": "Its own record lists a doubt.", "r²SCAN+rVV10": 20.7, "PBEsol": 21.8, "LDA": 21.2}, {"member": "(101)", "r²SCAN+rVV10": 20.5, "PBEsol": 21.3, "LDA": 21.0}, {"member": "(110)", "r²SCAN+rVV10": 22.6, "PBEsol": 24.6, "LDA": 23.5}], "agreement": {"margin": 0.7, "all methods": {"on_each_member's_sign": {"agree": 4, "disagree": 0}, "on_each_pair's_order": {"agree": 5, "disagree": 0, "too_close_to_tell": 1}}, "PBEsol against r²SCAN+rVV10": {"on_each_member's_sign": {"agree": 4, "disagree": 0}, "on_each_pair's_order": {"agree": 5, "disagree": 0, "too_close_to_tell": 1}, "mean_difference": 1.3, "mean_absolute_difference_as_percent_of_the_mean_size": 5.9, "mean_absolute_difference_in_changes_between_members_as_percent_of_their_mean_size": 24.7}, "LDA against r²SCAN+rVV10": {"on_each_member's_sign": {"agree": 4, "disagree": 0}, "on_each_pair's_order": {"agree": 5, "disagree": 0, "too_close_to_tell": 1}, "mean_difference": 0.425, "mean_absolute_difference_as_percent_of_the_mean_size": 2.4, "mean_absolute_difference_in_changes_between_members_as_percent_of_their_mean_size": 21.4}}}, {"quantity": "the gap, in eV", "methods_and_checks": ["DFT in VASP at 0 K, in small ordered cells, from structures that the learned potential PET-MAD proposed. Each functional has its own relaxations, but for the hybrids and any G₀W₀, which are on the r²SCAN+rVV10 structures. Of the checks against measurements that bear on such cells, HSE06 passed 1 and missed none, as the members' records say. None was of a superlattice."], "members": [{"member": "(001)", "r²SCAN+rVV10": 2.22, "PBEsol": 1.74, "LDA": 1.72, "HSE06": 3.52, "dielectric-dependent hybrid": 3.43}, {"member": "(100)", "note": "Its own record lists a doubt.", "r²SCAN+rVV10": 2.54, "PBEsol": 2.14, "LDA": 2.09, "HSE06": 3.76, "dielectric-dependent hybrid": 3.78}, {"member": "(101)", "r²SCAN+rVV10": 2.75, "PBEsol": 2.27, "LDA": 2.3, "HSE06": 4.01, "dielectric-dependent hybrid": 4.07}, {"member": "(110)", "r²SCAN+rVV10": 2.46, "PBEsol": 1.82, "LDA": 1.98, "HSE06": 3.58, "dielectric-dependent hybrid": 3.64}], "agreement": {"margin": 0.02, "all methods": {"on_each_member's_sign": {"agree": 4, "disagree": 0}, "on_each_pair's_order": {"agree": 6, "disagree": 0}}, "PBEsol against r²SCAN+rVV10": {"on_each_member's_sign": {"agree": 4, "disagree": 0}, "on_each_pair's_order": {"agree": 6, "disagree": 0}, "mean_difference": -0.5, "mean_absolute_difference_as_percent_of_the_mean_size": 20.1, "mean_absolute_difference_in_changes_between_members_as_percent_of_their_mean_size": 43.1}, "LDA against r²SCAN+rVV10": {"on_each_member's_sign": {"agree": 4, "disagree": 0}, "on_each_pair's_order": {"agree": 6, "disagree": 0}, "mean_difference": -0.47, "mean_absolute_difference_as_percent_of_the_mean_size": 18.9, "mean_absolute_difference_in_changes_between_members_as_percent_of_their_mean_size": 10.8}, "HSE06 against r²SCAN+rVV10": {"on_each_member's_sign": {"agree": 4, "disagree": 0}, "on_each_pair's_order": {"agree": 6, "disagree": 0}, "mean_difference": 1.22, "mean_absolute_difference_as_percent_of_the_mean_size": 49.1, "mean_absolute_difference_in_changes_between_members_as_percent_of_their_mean_size": 34.7}, "dielectric-dependent hybrid against r²SCAN+rVV10": {"on_each_member's_sign": {"agree": 4, "disagree": 0}, "on_each_pair's_order": {"agree": 6, "disagree": 0}, "mean_difference": 1.24, "mean_absolute_difference_as_percent_of_the_mean_size": 49.6, "mean_absolute_difference_in_changes_between_members_as_percent_of_their_mean_size": 26.9}}}]}